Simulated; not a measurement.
{"formula": "Fe5Co", "space_group": "Cmmm", "property": "surface energy and work function", "of": {"face": "(1 1 0)", "terminations": ["Fe, with Fe at 0.64 Å, Fe at 1.28 Å and Co at 1.91 Å beneath it as cut", "Fe, with Fe at 0.64 Å and Co at 1.27 Å beneath it as cut"]}, "method": {"name": "r²SCAN on a slab", "program": "dft", "known_error": "In our r²SCAN tests on four faces of Fe and Ni, work functions were 0.25 to 1.0 eV too low, and Fe's mean surface energy matched measurement; other magnets' are untested."}, "notes": ["The slab was started in the crystal's magnetic order, and no other was tried at the face.", "The surface stress is rough: in our test on one face of a metal, it went from 0.8 to 1.9 N/m with the mesh and the thickness.", "The moments are sizes, for each element's outermost atoms, however deep those lie. Each is within a sphere whose radius is about 0.4 of its atom's shortest bond, so a change in that bond at the face changes the value by that alone.", "The cut breaks 55.1 Fe–Fe (2.47 to 2.89 Å) and 22.1 Fe–Co (2.47 to 2.86 Å) bonds per nm², for the two new faces together.", "The slab's two sides differ, so its energy and stress are their means, and any pair of numbers is in the order of the terminations.", "The slab is bare and stoichiometric. A learned potential (PET-OMat) chose its cut and starting positions, from which r²SCAN relaxed it, with its middle held. A reconstruction may have been missed, and no other thickness was tried.", "The remaining notes are on the crystal's structure and ground state.", "r²SCAN puts the magnetic metals Cr, Fe and Co too low in energy beside many of their compounds, so one that has been made can seem unstable, most of all where that element is among its competing phases.", "r²SCAN can give a metal moments that are too large, or that the real one lacks, and can choose the wrong order."], "values": {"mean_surface_energy_J_per_m2": 2.67, "work_function_eV": [4.23, 4.14], "mean_tensile_surface_stress_averaged_over_directions_N_per_m": 2.2, "outer_atoms_move_out_from_slab_middle_A": [{"Fe": -0.13}, {"Fe": -0.09}], "moment_within_spheres_of_topmost_atoms_μB": [{"Fe": 3.12, "Co": 1.91}, {"Fe": 3.09, "Co": 1.96}], "their_moment_within_spheres_in_the_crystal_μB": [{"Fe": 2.89, "Co": 1.92}, {"Fe": 2.74, "Co": 1.92}]}, "structure": {"cell": {"a": 4.028, "b": 12.098, "c": 2.844}, "sites": [["Fe", "2a", 0, 0, 0], ["Fe", "4i", 0, 0.3358, 0], ["Fe", "4j", 0, 0.168, 0.5], ["Co", "2c", 0.5, 0, 0.5]], "relaxed_in": "r²SCAN", "starting_structure": "a calculated one from the Alexandria database", "slab": {"atoms": 18, "thickness_A": 11.5, "surface_cell": {"a": 2.84, "b": 6.38, "gamma": 90.0}}}, "ground_state": {"method": "r²SCAN", "program": "dft", "energy_above_hull_meV_per_atom": 5, "magnetic_order": "ferromagnetic"}, "notes_on_the_results": {"notes": ["Another cut of this face gives 2.67 J/m²."]}, "run_times": {"this_property": ["The learned potential PET-OMat, first guess at the structure, which DFT may not use (6 atoms): 8 s on 4 vCPUs (Intel Xeon).", "The learned potential PET-OMat, screening and relaxations of candidate slabs, 3 runs (at most 96 atoms): from 34 s (1 face) to 2.3 min (13 faces) on 16 vCPUs, summing to 3.5 min.", "r²SCAN relaxation in a fixed cell (12 atoms, 117 k-points, spin-polarised, cell with vacuum, 4 steps): 77 s on 4 vCPUs (AMD EPYC).", "r²SCAN relaxation in a fixed cell, 4 runs (spin-polarised, cell with vacuum): from 45 s (18 atoms, 78 k-points, 4 steps) to 5.5 min (48 atoms, 39 k-points, 5 steps) on 16 vCPUs, summing to 10 min.", "r²SCAN relaxation in a fixed cell (24 atoms, 65 k-points, spin-polarised, cell with vacuum, 8 steps): 10 s on one H100 GPU.", "r²SCAN single point, 5 runs (spin-polarised): from 73 s (6 atoms, 3,059 k-points) to 13 min (24 atoms, 133 k-points, cell with vacuum) on 4 vCPUs, summing to 19 min.", "r²SCAN single point, 6 runs (spin-polarised): from 40 s (6 atoms, 2,907 k-points) to 7.3 min (48 atoms, 76 k-points, cell with vacuum) on 16 vCPUs, summing to 17 min.", "Together these used 9.6 vCPU-hours and 10 s of an H100.", "These runs were for 6 cuts of its faces together."]}}